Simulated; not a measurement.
{"material": "amorphous SiO₂/largely crystalline HfO₂ with an oxide layer of 50% Mo and 50% Pr", "family": "dipole layers between amorphous silica and largely crystalline hafnia", "design": {"dopant": "Pr", "codopant": "Mo", "share": 50}, "added_cations_1e14_per_cm2": {"Mo": 3.63, "Pr": 3.63}, "method": "Learned potentials made this structure. NEP89 quenched the two films, and PET-MAD relaxed them, and then, with every mass set to 25 u, melted the middle of the stack at 5000 K, held it at 3200 K for 4.5 ps, cooled it to 1400 K in 9 ps and then to 100 K, and relaxed it. r²SCAN in our DFT code at 500 eV (PAW, Γ point, dipole correction) then relaxed it for up to 12 steps, towards 0.12 eV/Å. Atoms tagged 0 stayed where the potentials put them, and those tagged 2 moved as one body. The undoped stacks' and crystalline oxides' values were calculated beforehand in our DFT code, with the same PAW files. A threshold shift is the vacuum step of a blank, which is the same stack with a layer of HfO₂, less this stack's. The learned potential is poor for open 4f shells, so it melted La in place of Pr, and only the DFT relaxation tells the two apart. There Pr is trivalent, with its 4f electrons held in the core, so their levels are left out of the gap.", "check_against_measurements": "This method missed its check: for six elements, differences between mean shifts were 0.32 V off, where 0.25 was allowed and predicting no change gives 0.44. That supports a large change's direction, and not its size. The other quantities are unchecked. No measured shift was compared for Mo. No measured shift was compared for Pr.", "limits": "There is no silicon channel, gate metal or fixed charge, and the layer was put at the interface by hand. The potentials have no explicit long-range electrostatics. PET-MAD's energies favour large dipoles more than r²SCAN's do, so it probably exaggerates differences between layers. The slab's free faces can set its gap. The melt's height is fixed by an assumed volume for each oxide, which the added thickness mostly repeats.", "note": "This is one small glass. Its step scatters from glass to glass by 0.6 to 1.2 V, depending on the layer, so only the mean of many is a prediction. A state's shares are as our DFT code divides it among the atoms, and another division would give other shares.", "caution": "Some of these results are doubtful; see the notes after them.", "zero_of_the_shifts": "The blank only adds HfO₂ to HfO₂, which should shift nothing, yet its vacuum step lies 0.26 ± 0.05 V from that of the stack with no layer, for an unknown cause. So the zero of these shifts is unsure by about that much, and those from the blank were mostly more negative than the measured ones.", "threshold_shift_of_all_cells_V": {"mean": -0.447, "standard_error": 0.077, "cells": 127, "mean_from_the_stack_with_no_layer": -0.185}, "r2SCAN": {"vacuum_step_hafnia_less_silica_eV": 1.016, "slab_gap_eV": 0.307, "highest_filled_state_shares": {"O": 0.95, "Si": 0.0, "Hf": 0.05, "Mo": 0.0, "Pr": 0.0}, "lowest_empty_state_shares": {"O": 0.39, "Si": 0.03, "Hf": 0.0, "Mo": 0.58, "Pr": 0.0}, "threshold_shift_V": -2.161, "largest_force_left_eV_per_angstrom": 1.181, "dopants": {"Mo": {"effective_coordination_number": 4.04, "oxygen_bond_angstrom": 1.786, "share_of_its_oxygens_on_Si": 0.17, "share_of_its_oxygens_on_Hf": 0.5}, "Pr": {"effective_coordination_number": 4.65, "oxygen_bond_angstrom": 2.35, "share_of_its_oxygens_on_Si": 0.21, "share_of_its_oxygens_on_Hf": 0.58}}, "Si_O_Si_bridges": 43, "oxygens_on_one_Si": 10, "O_O_bonds": 0}, "structure_from_the_learned_potentials": {"cell_angstrom": [10.5, 10.5, 30.0], "elements": "O O O O O O O O O Si O O Si Si O Si Si Si O O O O O O O Si O O O O O Si O O O O O O O O O O Si Si Si O Si O O O Si O O O Si Si O O Si Si Si O Si O Si Si O O Si O Si Si O Hf O O Hf Hf Hf O O Hf Hf O O O O Hf O O O O Hf Hf Hf Hf Hf O O O O Hf Hf O O O Hf O Hf O O O Hf Hf O O Hf O O Hf O Hf O O O Hf Hf O O O O O O Hf O O O O O O O O O O Mo O O O O O Mo O O O O O Mo O Pr O Mo O O Pr Pr Pr O O O O", "tags": "01101110110101000101001000100111001000011100110111111101000100000100111121112212122111121122111111222112222212221121222222121221111122122212111111111111111111111111111111", "positions_angstrom": [[2.528, 2.356, 7.749], [2.753, 7.98, 10.984], [9.748, 0.341, 10.488], [9.384, 2.866, 5.476], [2.946, 2.163, 12.38], [0.336, 4.258, 12.128], [9.655, 9.796, 12.935], [5.701, 1.542, 8.134], [4.443, 2.168, 10.391], [1.646, 7.492, 9.909], [9.777, 0.232, 5.746], [1.298, 6.025, 10.508], [1.121, 2.605, 8.523], [9.715, 0.672, 12.059], [4.651, 5.591, 5.206], [5.046, 5.304, 8.36], [5.757, 1.38, 6.521], [9.654, 9.415, 9.741], [10.267, 6.33, 7.562], [8.519, 1.706, 12.395], [6.161, 8.542, 7.864], [0.676, 4.146, 8.366], [6.89, 10.366, 11.633], [8.3, 8.687, 6.194], [2.06, 7.514, 8.347], [2.782, 2.344, 6.13], [4.184, 9.725, 12.274], [6.246, 7.569, 5.421], [6.214, 5.723, 7.329], [0.414, 8.497, 10.066], [2.26, 0.083, 10.78], [10.403, 5.41, 11.156], [2.756, 3.814, 5.442], [6.211, 10.37, 6.047], [7.026, 2.163, 10.319], [10.495, 1.789, 7.681], [9.468, 9.701, 8.2], [2.093, 6.323, 6.037], [4.251, 1.66, 5.908], [4.241, 9.386, 9.481], [1.327, 2.346, 10.095], [6.03, 8.029, 10.599], [6.706, 8.83, 6.367], [8.045, 3.649, 6.062], [3.43, 9.481, 10.9], [5.744, 2.014, 12.632], [3.29, 5.213, 6.025], [7.455, 8.071, 12.828], [0.597, 1.39, 12.445], [4.643, 6.675, 9.122], [4.42, 2.731, 11.945], [5.652, 4.08, 9.186], [8.465, 8.605, 10.464], [9.908, 6.665, 12.156], [1.117, 7.121, 7.076], [7.013, 1.471, 11.785], [1.428, 1.684, 5.481], [7.371, 4.934, 5.234], [9.78, 4.975, 8.328], [1.846, 1.522, 11.381], [6.162, 5.963, 5.723], [6.855, 2.518, 6.086], [9.676, 9.382, 6.629], [8.59, 4.231, 7.502], [10.389, 1.69, 6.05], [5.281, 8.164, 9.168], [3.717, 4.89, 7.555], [0.492, 8.458, 6.384], [7.151, 8.814, 11.377], [9.374, 5.244, 9.897], [5.703, 2.487, 9.427], [2.034, 8.926, 16.534], [3.552, 8.977, 24.794], [3.559, 4.237, 19.282], [7.195, 2.582, 20.871], [0.317, 2.817, 21.005], [1.803, 2.576, 24.364], [1.804, 7.825, 24.361], [1.867, 5.394, 16.684], [7.055, 6.536, 24.73], [6.881, 0.24, 17.02], [3.552, 5.161, 23.263], [5.303, 7.824, 24.362], [5.258, 10.494, 19.082], [8.718, 5.654, 19.005], [3.966, 7.165, 13.844], [7.009, 7.827, 20.485], [0.057, 10.412, 23.263], [6.915, 0.12, 21.187], [3.708, 2.649, 20.396], [0.051, 3.727, 24.787], [5.302, 9.292, 22.974], [9.159, 1.763, 20.779], [3.546, 9.341, 19.478], [5.279, 6.754, 20.62], [0.166, 4.23, 19.42], [7.164, 4.15, 19.5], [7.151, 5.369, 21.138], [0.054, 6.537, 24.73], [3.554, 1.287, 24.736], [1.804, 4.04, 22.972], [0.259, 9.368, 19.24], [4.039, 9.025, 14.122], [8.806, 9.295, 22.97], [1.805, 1.314, 22.782], [8.806, 6.566, 22.776], [8.803, 2.574, 24.356], [0.054, 8.979, 24.788], [2.069, 1.602, 20.657], [7.05, 3.725, 24.783], [5.3, 1.312, 22.776], [7.054, 1.285, 24.727], [8.834, 6.975, 20.601], [1.843, 6.84, 20.695], [5.303, 6.563, 22.778], [1.681, 2.978, 18.9], [5.302, 2.575, 24.357], [8.803, 4.044, 22.969], [8.809, 1.316, 22.774], [0.053, 5.16, 23.262], [1.806, 6.562, 22.778], [7.054, 10.409, 23.261], [10.456, 0.192, 20.888], [3.553, 3.728, 24.789], [3.579, 7.906, 21.013], [7.052, 5.161, 23.261], [3.553, 10.41, 23.267], [9.052, 8.376, 18.966], [8.167, 0.72, 19.108], [2.135, 7.299, 16.448], [3.469, 5.378, 21.054], [3.344, 0.031, 21.148], [1.806, 9.289, 22.97], [8.805, 7.827, 24.358], [1.872, 8.206, 19.157], [3.553, 6.536, 24.733], [0.054, 1.286, 24.733], [5.301, 4.042, 22.967], [5.826, 9.735, 14.696], [7.054, 8.977, 24.787], [5.379, 5.195, 19.242], [0.067, 5.462, 21.039], [0.11, 7.988, 20.885], [4.913, 7.851, 18.908], [6.267, 0.843, 15.516], [0.648, 9.478, 17.156], [3.33, 4.182, 17.208], [4.415, 4.29, 12.168], [7.374, 4.201, 17.271], [9.018, 3.135, 19.224], [6.517, 1.101, 19.714], [8.837, 4.955, 15.107], [1.628, 4.915, 14.752], [2.319, 9.464, 14.968], [1.918, 0.342, 19.086], [0.993, 2.158, 15.725], [9.266, 8.002, 13.232], [9.628, 7.703, 14.828], [6.92, 8.614, 18.164], [5.932, 2.58, 18.781], [8.572, 5.361, 16.803], [4.758, 1.718, 15.727], [7.769, 6.908, 16.68], [2.746, 5.607, 12.883], [2.593, 1.604, 17.048], [10.359, 3.246, 14.35], [3.34, 9.596, 17.273], [10.441, 4.876, 17.235], [7.56, 1.757, 14.821], [1.866, 5.559, 19.006]]}, "structure_after_r2SCAN": {"cell_angstrom": [10.5, 10.5, 30.0], "elements": "O O O O O O O O O Si O O Si Si O Si Si Si O O O O O O O Si O O O O O Si O O O O O O O O O O Si Si Si O Si O O O Si O O O Si Si O O Si Si Si O Si O Si Si O O Si O Si Si O Hf O O Hf Hf Hf O O Hf Hf O O O O Hf O O O O Hf Hf Hf Hf Hf O O O O Hf Hf O O O Hf O Hf O O O Hf Hf O O Hf O O Hf O Hf O O O Hf Hf O O O O O O Hf O O O O O O O O O O Mo O O O O O Mo O O O O O Mo O Pr O Mo O O Pr Pr Pr O O O O", "tags": "01101110110101000101001000100111001000011100110111111101000100000100111121112212122111121122111111222112222212221121222222121221111122122212111111111111111111111111111111", "positions_angstrom": [[2.528, 2.356, 7.749], [2.761, 7.979, 11.016], [9.846, 0.383, 10.446], [9.384, 2.866, 5.476], [2.989, 2.241, 12.366], [0.123, 4.193, 12.113], [9.812, 9.794, 12.846], [5.701, 1.542, 8.134], [4.448, 2.292, 10.379], [1.668, 7.469, 9.93], [9.777, 0.232, 5.746], [1.298, 6.011, 10.52], [1.121, 2.605, 8.523], [9.768, 0.715, 12.017], [4.651, 5.591, 5.206], [5.046, 5.304, 8.36], [5.757, 1.38, 6.521], [9.705, 9.443, 9.745], [10.267, 6.33, 7.562], [8.461, 1.564, 12.355], [6.161, 8.542, 7.864], [0.676, 4.146, 8.366], [6.745, 10.402, 11.399], [8.3, 8.687, 6.194], [2.06, 7.514, 8.347], [2.782, 2.344, 6.13], [4.315, 9.686, 12.265], [6.246, 7.569, 5.421], [6.214, 5.723, 7.329], [0.444, 8.494, 10.042], [2.299, 0.099, 10.847], [10.406, 5.394, 11.165], [2.756, 3.814, 5.442], [6.211, 10.37, 6.047], [7.061, 2.195, 10.263], [10.495, 1.789, 7.681], [9.468, 9.701, 8.2], [2.093, 6.323, 6.037], [4.251, 1.66, 5.908], [4.256, 9.367, 9.519], [1.351, 2.335, 10.084], [6.122, 7.95, 10.542], [6.706, 8.83, 6.367], [8.045, 3.649, 6.062], [3.461, 9.485, 10.961], [5.778, 2.176, 12.566], [3.29, 5.213, 6.025], [7.471, 8.211, 12.82], [0.615, 1.466, 12.444], [4.627, 6.676, 9.103], [4.421, 2.904, 11.929], [5.708, 4.1, 9.147], [8.516, 8.679, 10.523], [9.935, 6.719, 12.133], [1.117, 7.121, 7.076], [6.966, 1.478, 11.716], [1.428, 1.684, 5.481], [7.371, 4.934, 5.234], [9.78, 4.975, 8.328], [1.894, 1.563, 11.402], [6.162, 5.963, 5.723], [6.855, 2.518, 6.086], [9.676, 9.382, 6.629], [8.59, 4.231, 7.502], [10.389, 1.69, 6.05], [5.281, 8.156, 9.174], [3.717, 4.89, 7.555], [0.492, 8.458, 6.384], [7.125, 8.869, 11.329], [9.376, 5.28, 9.881], [5.719, 2.513, 9.415], [2.336, 8.616, 15.987], [3.991, 8.825, 24.614], [4.139, 4.013, 19.204], [7.59, 2.492, 20.74], [0.669, 2.665, 20.87], [2.242, 2.425, 24.183], [2.243, 7.674, 24.181], [2.282, 5.146, 16.649], [7.494, 6.384, 24.55], [7.743, -0.146, 16.511], [3.992, 5.01, 23.083], [5.743, 7.673, 24.182], [5.53, 10.57, 18.744], [9.232, 5.537, 18.862], [4.951, 7.314, 13.988], [7.535, 7.739, 20.4], [0.496, 10.26, 23.082], [7.203, -0.075, 20.979], [3.984, 2.53, 20.463], [0.49, 3.575, 24.607], [5.741, 9.14, 22.794], [9.524, 1.626, 20.574], [4.027, 9.213, 19.418], [5.779, 6.677, 20.475], [0.6, 4.061, 19.279], [7.547, 4.056, 19.352], [7.598, 5.26, 20.953], [0.493, 6.386, 24.55], [3.994, 1.135, 24.556], [2.243, 3.889, 22.792], [0.827, 9.167, 18.955], [4.436, 9.142, 14.213], [9.245, 9.144, 22.79], [2.245, 1.162, 22.602], [9.246, 6.415, 22.596], [9.242, 2.423, 24.176], [0.493, 8.827, 24.607], [2.411, 1.431, 20.459], [7.49, 3.574, 24.603], [5.739, 1.161, 22.596], [7.494, 1.134, 24.547], [9.356, 6.871, 20.461], [2.338, 6.671, 20.511], [5.742, 6.412, 22.598], [2.092, 2.764, 18.767], [5.741, 2.424, 24.177], [9.242, 3.892, 22.788], [9.248, 1.164, 22.594], [0.492, 5.009, 23.081], [2.245, 6.411, 22.598], [7.493, 10.257, 23.081], [10.86, 0.095, 20.448], [3.993, 3.576, 24.609], [4.053, 7.788, 20.9], [7.492, 5.009, 23.081], [3.993, 10.258, 23.087], [9.571, 8.264, 18.807], [8.196, 0.777, 18.869], [2.645, 7.023, 16.325], [3.966, 5.253, 20.875], [3.794, -0.086, 20.986], [2.245, 9.138, 22.79], [9.244, 7.676, 24.178], [2.47, 8.031, 18.931], [3.992, 6.384, 24.553], [0.493, 1.134, 24.553], [5.74, 3.89, 22.787], [6.152, 10.283, 14.249], [7.493, 8.825, 24.607], [5.834, 5.208, 19.06], [0.511, 5.334, 20.878], [0.656, 7.88, 20.668], [5.434, 7.884, 18.794], [6.928, 0.971, 15.433], [1.119, 9.192, 16.852], [3.775, 3.957, 17.13], [4.373, 4.463, 12.13], [7.734, 4.166, 17.165], [9.397, 3.001, 19.056], [6.686, 1.072, 19.718], [9.268, 5.065, 15.083], [2.016, 4.901, 14.646], [2.343, 8.64, 14.297], [2.511, 0.13, 18.792], [1.64, 2.076, 15.528], [9.276, 8.07, 13.135], [9.603, 7.789, 14.728], [7.451, 8.711, 18.175], [6.008, 2.68, 18.89], [8.935, 5.371, 16.78], [5.571, 1.815, 16.157], [8.12, 6.915, 16.722], [3.196, 6.118, 13.19], [3.189, 1.552, 16.924], [10.755, 3.304, 14.406], [3.767, 9.52, 16.207], [10.839, 4.633, 17.094], [8.18, 2.048, 14.841], [2.279, 5.371, 18.861]]}, "notes_on_the_results": {"known_limit": "Where our DFT code holds a lanthanide's 4f shell in the core, it uses pslibrary's PAW files with an added f projector. That projector was set by agreement with VASP, so a repeat in VASP isn't wholly independent. "}, "run_times": ["melt and quench of 2 cells with the learned potential PET-MAD, 64 runs (170 atoms): 4,188 to 8,327 s each on 4 vCPUs (AMD EPYC).", "r²SCAN relaxation in our DFT code, 128 runs (170 atoms): 178 to 1,289 s each on 16 vCPUs (AMD EPYC, Intel Xeon).", "HSE06 single point in our DFT code, 4 runs (170 atoms): 519 to 1,327 s each on 16 vCPUs (AMD EPYC, Intel Xeon)."]}